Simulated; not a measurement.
{"formula": "TiO2", "space_group": "P4_2/mnm", "property": "point defect", "of": {"defect": "interstitial B"}, "method": {"name": "r²SCAN supercell at one k-point, searched from several starting structures in PBEsol, relaxed in VASP, given its energies by single points in our DFT code, corrected for its size, and set against HSE06's band edges, with VASP's changes of energy in a larger supercell of 192 atoms", "program": "VASP 6.6.1 for the supercells' structures, with our DFT code for their energies, our DFT code for the band edges and the permittivity, and pydefect 0.10.1 for the correction", "known_error": "This sort of defect wasn't checked systematically, but donors' levels deeper than 0.1 eV were 0.4 eV from measured ones on average, and anion vacancies' 0.6 eV; formation energies were 0.5 eV off for Schottky and Frenkel pairs, nearly all in halides, and a like calculation of neutral oxygen vacancies was 0.8 eV off; those tests had no larger supercell. All those tests but the oxygen vacancies' had VASP's energies for the supercells, and not our DFT code's. The cells weren't relaxed again in our DFT code, which would usually change the energies only slightly."}, "notes": ["Only the nearest neighbours are listed, so longer bonds may be left out. In such a compound of Ti, HSE06's gap may be too wide as well as too narrow, and the levels' depths err with it. The edges' error also passes into the formation energies of charged states, and of those with a shallow or localised carrier.", "The remaining notes are on the crystal's structure and ground state.", "A real form can lie above another if it is made at high pressure or temperature. DFT can also misrank two forms, as r²SCAN puts rutile above anatase, and hcp Co above bcc.", "The gap in r²SCAN is typically 20 to 30% too narrow, by our tests."], "caution": "Some of these results are doubtful; see the notes after them.", "values": {"host_band_gap_eV": 3.38, "stable_charges": [3, 2, 1], "further_charges_may_be_stable": true, "transition_levels": [{"charges": "+3/+2", "above_valence_band_eV": 3.27, "below_conduction_band_eV": 0.12, "kind": "electron localised at the defect"}, {"charges": "+2/+1", "above_valence_band_eV": null, "below_conduction_band_eV": null}], "formation_energy_with_fermi_level_at_valence_band_top_eV": {"+3": -8.85, "+2": -5.58, "+1": null}, "formation_energy_with_fermi_level_in_mid_gap_eV": -3.78, "growth_for_these_energies": {"favours_the_defect": "most", "chemical_potentials_from_elements_at_0_K_eV": {"B": -0.81}, "in_equilibrium_with": ["solid Ti₈O₁₅ from the Materials Project", "solid Ti₅B₁₂O₂₆ from the Materials Project"]}, "unpaired_electrons": {"+3": 0, "+2": 1}}, "structure": {"cell": {"a": 4.597, "c": 2.954}, "sites": [["Ti", "2a", 0, 0, 0], ["O", "4f", 0.3046, 0.3046, 0]], "relaxed_in": "r²SCAN", "starting_structure": "a measured one from the Crystallography Open Database"}, "ground_state": {"method": "r²SCAN", "program": "our DFT code", "energy_above_hull_meV_per_atom": 14, "magnetic_order": "none"}, "notes_on_the_results": {"notes": ["Charges from +3 to +1 were calculated, in a supercell of 78 atoms whose images lie 9.7 Å apart. There, at one mean-value k-point, away from Γ, VASP relaxed about 17 defect structures with PBEsol, and then, with r²SCAN, the best at each charge that the defect held. A relaxation stops, often at its first step in the second functional, once it is predicted to gain under 4 meV more in the first or 8 meV in the second, and that gain is counted. One that runs out of steps may have up to 50 meV left. The size correction (after Kumagai and Oba) uses a static permittivity of over 200.", "Aligned by the mean electrostatic potential, HSE06's valence-band top lies 0.62 eV below r²SCAN's, and its conduction-band bottom 0.57 eV above r²SCAN's, whose gap is 2.19 eV with the supercell's settings. Unless it is said below, a deep level stays put while those edges move, so its depth changes by that edge's shift.", "The formation energies and levels are from single points in our DFT code with r²SCAN, at the same k-point, on the structures that VASP relaxed: the perfect cell's and the defect's at a charge of +3, and also as the trapped electron distorts it. The elements' energies are our DFT code's too, as the chemical potentials are. The structures, the spins, the orbitals that decide which states count, the band masses and the changes in the larger supercell are VASP's. So are r²SCAN's own gap and band edges above.", "With r²SCAN, VASP also relaxed the states that are stable or nearly so in a larger supercell, of 192 atoms whose images lie 13.0 Å apart, and corrected them likewise. That changed their energies by +0.02 eV at +3 and 0.00 eV at +2 with the electron trapped. The results include those changes, while the structures and any other state's energy are the first cell's. Counting from the valence-band top, the first cell alone gave (+3/+2) at 3.29 eV; (+2/+1) not settled; (+1/0) not settled.", "At the level (+3/+2) the electron is localised on a pair of Ti that were 2.92 Å apart. Its energy is taken from the orbital that it fills, in the distorted cell with that orbital empty, since r²SCAN would spread it out, and moves with the conduction-band bottom from r²SCAN to HSE06. The level (+2/+1) isn't given: a further electron may well be held like the one before it, but this method can't show how deeply. It isn't known whether the defect can turn negative.", "At a charge of +3, it has 4 O at 1.49 Å. At a charge of +2 the defect has the localised electron. It is shared by two Ti, which close from 2.92 to 2.80 Å and hold 47% and 30% of its orbital.", "From its element at 0 K, whatever else that would form, it costs 0.81 eV less.", "These further numbers aren't settled. The distortion that traps the electron costs 0.69 eV, so that its light would peak at 2.58 eV.", "Whether a charge more negative than +1 is stable isn't known, since that turns on an energy that this method can't give.", "These numbers aren't settled, and are only for information. With the Fermi level at the valence-band top, the formation energy came out at −2.21 eV or less at a charge of +1 and 1.18 eV or less at 0. A bound isn't a run's energy, but that of the next charge with a weakly bound carrier added.", "O₂ is taken as no richer than at 1000 K and 1 bar, and all else is at 0 K. With the Fermi level less than 2.95 eV above the valence-band top its energy is below zero, so it would form until it had pushed the Fermi level back.", "The search started with this B in the crystal's open spaces, in a bond, and sharing a site with an atom of each element, though the outermost charges may have begun only in the open spaces. Where that left a charge with several likely forms, r²SCAN relaxed each, and chose among them. A lower form that none of the starts leads to isn't ruled out.", "The remaining notes are on the crystal's structure and ground state.", "The crystal lies 14 meV per atom above another structure of this formula, a measured one (COD 7206075) in space group I4_1/amd."]}, "run_times": {"this_property": ["Our DFT code, r²SCAN single point, 4 runs: from 5 s (6 atoms, 144 k-points) to 66 s (78 atoms, 1 k-point) on 4 vCPUs, summing to 1.9 min.", "Our DFT code, HSE06 single point with band energies (6 atoms, 200 k-points, bands at 3 k-points): 17 s on 16 vCPUs (AMD EPYC).", "Our DFT code, r²SCAN single point with band energies, 2 runs (6 atoms, 490 k-points): 5 s (bands at 23 k-points) and 9 s (bands at 4 k-points) on 4 vCPUs (Intel Xeon).", "Our DFT code, r²SCAN DFPT Γ-point phonons, permittivity and Born charges with their ground state (6 atoms, 216 k-points, further k-points of its own for the field's response): 23 s on 4 vCPUs (AMD EPYC).", "Our DFT code, r²SCAN DFPT Γ-point phonons with their ground state (6 atoms, 882 k-points): 14 s on 16 vCPUs (AMD EPYC).", "pydefect, finite-size charge corrections, 27 runs: 1 to 6 s each on 4 vCPUs (AMD EPYC), summing to 72 s.", "Its runs, timed or not, include those on the perfect crystal, and any on an element, but not those behind its hull of competing phases."]}}